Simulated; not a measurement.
{"formula": "C2H10CrN2O4", "space_group": "P2_12_12_1", "property": "spin–orbit splittings at the band edges", "method": {"name": "r²SCAN with spin–orbit coupling", "program": "dft", "known_error": "In our tests on 11 semiconductors with no atom heavier than tellurium, r²SCAN's split-off energies were typically 5% under the measured ones (in Carrier and Wei, arXiv:cond-mat/0403409), while its gaps are usually too narrow, and its spin splittings have had only one test against measurement (Sakano et al., arXiv:1205.3005)."}, "notes": ["The bands, and so the gap, were made self-consistent with spin–orbit coupling, with no atom moved.", "Coordinates of k are in the reciprocal axes of the conventional cell.", "The remaining notes are on the crystal's structure and ground state.", "In our tests on oxides, the gap in r²SCAN with a U missed measured ones by 0.5 eV on average, and was about as often too wide as too narrow."], "structure": {"cell": {"a": 6.472, "b": 8.748, "c": 11.824}, "sites": [["N", "4a", 0.0334, 0.1495, 0.3088], ["N", "4a", 0.0505, 0.1145, 0.9106], ["H", "4a", 0.059, 0.661, 0.1197], ["H", "4a", 0.0361, 0.6187, 0.5152], ["H", "4a", 0.059, 0.6443, 0.2634], ["H", "4a", 0.0493, 0.6277, 0.6579], ["H", "4a", 0.0523, 0.9184, 0.3518], ["H", "4a", 0.0583, 0.8822, 0.8671], ["H", "4a", 0.1315, 0.2438, 0.2993], ["H", "4a", 0.1521, 0.2066, 0.9117], ["H", "4a", 0.2107, 0.9758, 0.2353], ["H", "4a", 0.2195, 0.9341, 0.9823], ["Cr", "4a", 0.1609, 0.5108, 0.8923], ["C", "4a", 0.1552, 0.0069, 0.3194], ["C", "4a", 0.1646, 0.9686, 0.8992], ["O", "4a", 0.0713, 0.9448, 0.6041], ["O", "4a", 0.1767, 0.639, 0.3937], ["O", "4a", 0.202, 0.6096, 0.775], ["O", "4a", 0.2092, 0.6179, 0.0016]], "relaxed_in": "r²SCAN+U+rVV10 (U = 1 eV on Cr)", "starting_structure": "a measured one from the Crystallography Open Database"}, "values": {"r²SCAN_gap_without_the_coupling_eV": 3.55, "r²SCAN_gap_with_the_coupling_eV": 3.55, "valence_top_at": "Γ", "conduction_bottom_at": "near k = (0.29, 0, 0.04)", "valence_spin_splitting_meV": 0, "valence_spin_splitting_coefficient_α_eV_Å": "under 0.05", "conduction_spin_splitting_meV": 2}, "ground_state": {"method": "r²SCAN+U+rVV10", "program": "dft", "energy_above_hull_meV_per_atom": 198, "magnetic_order": "none"}, "notes_on_the_results": {"notes": ["Without the coupling, neither edge is a threefold level that lies clear of the other bands, so no split-off energy is given.", "Spins at the valence edge: the band's two branches lie within 1 meV of each other. Near Γ they have no splitting that is linear in k, or one with a coefficient under 0.05 eV Å. The fit gives about 0.006, which is too small to be resolved here.", "Spins at the conduction edge: the band's two branches lie 1.6 meV apart. The edge is a valley away from the k-points at which time reversal makes them meet, so it has no linear coefficient.", "The remaining notes are on the crystal's structure and ground state.", "Its volume ends 5% smaller than in the measured structure from which it began. The calculation leaves out thermal and zero-point expansion."]}, "run_times": {"this_property": ["r²SCAN single point, 2 runs (76 atoms): 16 s (18 k-points) and 30 s (72 k-points) on 16 vCPUs (Intel Xeon).", "r²SCAN single point with band energies, 2 runs (76 atoms, 18 k-points): 42 s (bands at 20 k-points) and 45 s (bands at 39 k-points) on 16 vCPUs (Intel Xeon).", "r²SCAN+SOC single point with band energies (76 atoms, 18 k-points, with a search for the band edges over many further k-points): 4.9 min on 16 vCPUs (Intel Xeon).", "Together these used 1.9 vCPU-hours."]}}